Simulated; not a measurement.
{"formula": "Ni12GaSb3", "space_group": "P4/mmm", "property": "optical response and colour of a metal", "method": {"name": "r²SCAN", "program": "dft", "known_error": "In our tests on 21 metals, its reflectance near 633 nm missed the measured one by 4 percentage points in the median, but by 19 to 28 in copper, TiN and AuAl₂, and in an earlier test by 38 in VN."}, "notes": ["The spectrum is that of independent particles, without local fields or spin–orbit coupling. The free electrons' damping isn't calculated, but taken as 0.1 eV. The transitions between bands are smeared by 0.1 eV, and their lifetimes, which would smooth peaks and dips, are left out.", "A reflectance is a flat surface's at normal incidence, and the colour is that of its mirror reflection in daylight. They and ε are means over polarisations. The film is free-standing and has that mean ε, and the sunlight is AM1.5G. The sphere is far smaller than the wavelength, and a value for a range is a mean over photon energy.", "The lowest plasmon is taken as the first energy at which ε₁ rises through zero with an ε₂ under 2, or under 5 if that zero is sharp. The strongest peak of energy loss can lie far higher. Over 8 eV ε₁ often grazes zero, so the plasmon can be many eV wide, and another zero could have counted. Its energy hasn't been tested against measurement."], "values": {"unscreened_plasma_energy_of_free_electrons_eV": 2.72, "least_unscreened_plasma_energy_over_polarisations_eV": 2.18, "polarisation_of_plasmon_and_onset": "across c", "lowest_plasmon_eV": 17.09, "interband_onset_eV": null, "reflectance_percent": {"450 nm": 50, "550 nm": 61, "633 nm": 67, "650 nm": 68}, "permittivity_at_633_nm": {"ε1": -12, "ε2": 22}, "interband_ε2": {"0.5 eV": 29, "0.75 eV": 50, "1 eV": 52, "1.25 eV": 52, "1.5 eV": 47, "2 eV": 20, "3 eV": 8.9, "5 eV": 8.4}, "plasmonic_quality_−ε1/ε2_at_633_nm": 0.55, "colour_CIELAB": {"L*": 83, "a*": 1, "b*": 11, "C*": 11}, "sunlight_absorbed_by_an_opaque_piece_percent": 38, "daylight_through_a_10_nm_film_percent": 26, "width_of_hyperbolic_range_eV": 0.0, "absorption_of_a_small_sphere_in_water_um2_per_um3": {"400 to 700 nm": 20, "700 to 1350 nm": 3.0}, "mean_interband_ε2_from_800_to_2500_nm": 48}, "structure": {"cell": {"a": 3.665, "c": 14.504}, "sites": [["Ni", "1a", 0, 0, 0], ["Ni", "1b", 0, 0, 0.5], ["Ni", "2g", 0, 0, 0.2472], ["Ni", "4i", 0, 0.5, 0.1175], ["Ni", "4i", 0, 0.5, 0.3726], ["Ga", "1c", 0.5, 0.5, 0], ["Sb", "1d", 0.5, 0.5, 0.5], ["Sb", "2h", 0.5, 0.5, 0.2423]], "relaxed_in": "r²SCAN", "starting_structure": "a calculated one from the Alexandria database"}, "ground_state": {"method": "r²SCAN", "program": "dft", "energy_above_hull_meV_per_atom": 21, "magnetic_order": "none"}, "notes_on_the_results": {"notes": ["The free electrons' plasma energy is 2.72 eV (3.0 across c and 2.2 along c). The plasmon is given for light polarised across c, where the crystal conducts best. That polarisation's ε₁ first rises through zero at 0.45 eV, but with an ε₂ of 38 that is too damped to count as a plasmon. The lowest zero that is sharp, or has little loss, is the plasmon at 17.09 eV.", "Up to 8 eV, the mean ε₂ of the transitions between bands has local peaks of 56 at 0.9 eV and 12 at 4.0 eV. For light polarised across c, the ε₂ of the transitions between bands is already over 1 at 0.3 eV, the lowest energy that is looked at, so no onset is given. A clear window, in which it stays under 1 just above the plasmon, is looked for only where the plasmon lies under 5 eV.", "Between 0.5 and 5 eV, a small sphere of it in water absorbs with its most prominent peak at 3.13 eV, where its cross-section for each volume is 35 μm² per μm³ and ε is −0.50 + 8.2i. By 5 eV that cross-section has risen further, to 50. The sphere's plasmon needs ε₁ near −3.5 and a small ε₂.", "From 4.05 eV to 4.18 eV, ε₁ is negative for one polarisation and positive for another, and that is the widest of several such stretches. But to count as hyperbolic it has to be larger in size than ε₂ in both, and no such range is 0.05 eV wide. Within that stretch it comes nearest at 4.12 eV, where ε is −0.50 + 10i across c and 0.85 + 10i along c."]}, "run_times": {"this_property": ["r²SCAN single point with independent-particle optics (16 atoms, 288 k-points, 265 bands, k·p interpolation between the k-points): 2.4 min on 4 vCPUs (AMD EPYC)."]}}